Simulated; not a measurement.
{"formula": "CsFe(SeO4)2", "space_group": "P-3m1", "property": "refractive index and optical absorption", "method": {"name": "r²SCAN+U by independent particles, moved to HSE06's gap, without excitons, local fields, phonons or spin–orbit coupling", "program": "dft", "known_error": "We have no test on magnets, and in our tests on 54 other crystals with direct gaps over 1.2 eV, it missed the refractive index measured below the gap by 3% on average."}, "notes": ["In a magnet one shift for all transitions is crude, and those within an ion's own shell, which colour many such crystals, are missing.", "The onsets share the error of HSE06's gap. In our tests on 44 magnetic insulators of 3d metals, HSE06 missed the measured gap, mostly an edge of absorption, by 0.7 eV on average, and was usually too wide.", "The remaining notes are on the crystal's structure and ground state.", "In our tests on oxides, the gap in r²SCAN with a U missed measured ones by 0.5 eV on average, and was about as often too wide as too narrow.", "r²SCAN+U can choose the wrong magnetic order, or give one to a crystal that really has none."], "caution": "Some of these results are doubtful; see the notes after them.", "structure": {"cell": {"a": 5.412, "c": 8.556}, "sites": [["Cs", "1a", 0, 0, 0], ["Fe", "1b", 0, 0, 0.5], ["Se", "2d", "1/3", "2/3", 0.295], ["O", "2d", "1/3", "2/3", 0.1063], ["O", "6i", 0.1672, 0.8328, 0.3569]], "relaxed_in": "r²SCAN+U (U = 2.5 eV on Fe)", "starting_structure": "a calculated one from the Materials Cloud three-dimensional crystals database, as copied in the data set Massive Atomic Diversity"}, "values": {"refractive_index_at_long_wavelengths": 1.71, "electronic_permittivity": 2.93, "refractive_index_at_589_nm": 1.75, "refractive_index_at_589_nm_by_polarisation": {"across c": 1.76, "along c": 1.75}, "birefringence_at_long_wavelengths": 0.008, "birefringence_at_589_nm": 0.013, "abbe_number": 21, "onset_of_direct_absorption_at_1_per_μm_eV": 3.89, "onset_above_band_gap_eV": 0.26, "onset_of_direct_absorption_at_10_per_μm_eV": 4.15, "direct_absorption_at_589_nm_per_μm": 0, "efficiency_of_an_ideal_solar_cell_0.5_μm_thick_by_direct_absorption_percent": 0.2}, "ground_state": {"method": "r²SCAN+U", "program": "dft", "energy_above_hull_meV_per_atom": 46, "magnetic_order": "antiferromagnetic"}, "notes_on_the_results": {"notes": ["Every transition is moved up by 1.16 eV, which makes the least direct gap 3.64 eV, as in HSE06. That is also its band gap, to within 0.02 eV.", "The transition across r²SCAN+U's least direct gap is forbidden or nearly so: its Kane energy 2|p|²/m is under 0.01 eV. No transition at that point up to 3.0 eV higher has a mean Kane energy of 1 eV.", "Some polarisation reaches 1 per μm at 3.83 eV, and at 3.94 eV all of them do, a spread of 0.11 eV. By axis, it is first reached at 3.91 eV across c and 3.84 eV along c.", "Up to 11 eV, the mean ε₂, smoothed, has 5 peaks, of which the lowest in energy and the most prominent are 2.0 at 4.5 eV, 1.8 at 5.8 eV, 1.6 at 7.6 eV and 2.6 at 10.4 eV.", "The order of its spins splits polarisations that the given structure makes alike, so the spread of the onsets is unsure, and the birefringence may owe something to that order.", "The remaining notes are on the crystal's structure and ground state.", "The crystal lies 46 meV per atom above another structure of this formula, one from Alexandria in space group R-3.", "A non-collinear magnetic order, of which none was calculated, is likely to be lower."]}, "run_times": {"this_property": ["HSE06 single point with band energies (24 atoms, 18 k-points, bands at 6 k-points, spin-polarised): 2.0 min on 16 vCPUs (AMD EPYC).", "r²SCAN+U single point with independent-particle optics, 2 runs (24 atoms, 120 k-points, spin-polarised): 40 s (1 k-point for the optics, 47 empty bands) and 26 min (96 empty bands) on 16 vCPUs (AMD EPYC).", "Together these used 7.8 vCPU-hours."]}}